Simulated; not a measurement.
{"formula": "Bi2Ti4O11", "space_group": "C2/c", "property": "quasiparticle band gap", "method": {"name": "G₀W₀ from r²SCAN with the DFT code's correction for the incomplete basis, without phonons or spin–orbit coupling, but for the values that name the coupling", "program": "The DFT code, with the basis correction from", "known_error": "In our tests on 28 compounds of Ti, V or Cr, G₀W₀ from r²SCAN with the basis correction and the self-energy's diagonal alone missed 9 measured band gaps by 0.3 eV on average (by 6% in the median) and by 0.9 at worst, and was too wide in 7 and too narrow in 2. It lay from 0.27 eV below to 2.61 eV above the 19 measured optical gaps, which excitons can lower, and differed from them by 32% in the median. Spin–orbit coupling was included in 24 of those tests."}, "notes": ["For the gap with spin–orbit coupling, each band edge is moved as the coupling moves it in r²SCAN.", "Excitons absorb light below this gap: by some tens of meV in a covalent semiconductor, by up to several tenths of an eV in an oxide, and by 1 to 4 eV where molecular ions or separate groups, such as NO₂⁻ or VO₄³⁻, hold them.", "Coordinates of k are in the reciprocal axes of the conventional cell."], "values": {"band_gap_eV": 3.65, "gap_type": "indirect", "valence_top_at": "zone-boundary point k = (0.5, 0.5, −0.5)", "conduction_bottom_at": "Γ", "least_direct_gap_eV": 3.96, "least_direct_gap_at": "Γ", "numerical_error_eV": 0.25, "quasiparticle_weight_at_valence_top": 0.75, "quasiparticle_weight_at_conduction_bottom": 0.74, "gap_between_the_same_states_in_r²SCAN_eV": 2.56, "gap_between_the_same_states_with_bare_exchange_eV": 14.2, "band_gap_with_spin_orbit_eV": 3.65, "least_direct_gap_with_spin_orbit_eV": 3.96}, "measured": ["Measured: optical gap 3.24 eV (monoclinic, powder, UV-Vis diffuse reflectance)."], "structure": {"cell": {"a": 14.673, "b": 3.805, "c": 15, "beta": 93.01}, "sites": [["Bi", "8f", 0.1788, 0.1717, 0.3197], ["Ti", "8f", 0.0522, 0.2508, 0.6403], ["Ti", "8f", 0.1464, 0.26, 0.0171], ["O", "4e", 0, 0.7718, 0.25], ["O", "8f", 0.054, 0.2496, 0.9254], ["O", "8f", 0.0786, 0.2519, 0.1285], ["O", "8f", 0.1376, 0.2469, 0.5345], ["O", "8f", 0.1839, 0.259, 0.7228], ["O", "8f", 0.2308, 0.2335, 0.9171]], "relaxed_in": "r²SCAN", "starting_structure": "a measured one from the Crystallography Open Database"}, "ground_state": {"method": "r²SCAN", "program": "dft", "energy_above_hull_meV_per_atom": 0, "band_gap_eV": 2.56, "band_gap_with_spin_orbit_eV": 2.55, "magnetic_order": "none"}, "notes_on_the_results": {"notes": ["On 15 k-points, with the screening and the empty bands cut off at 100 eV, G₀W₀'s gap is an unconverged 3.71 eV between the final edge states. Extrapolating the mesh, from 5 and 15 points, changes that by −0.01 eV. The DFT code's own correction for the incomplete basis, taken from two further runs on that finer mesh, one without it and one with it and with the program's own choice of bands and screening cutoff, changes it by −0.06 eV. An edge lies between the mesh's points, where the correction is interpolated. The numerical error is about ±0.25 eV, mostly from the basis. The basis's share of that error isn't measured for this crystal, but is taken as 40% of the correction, and at least 0.25 eV.", "The compact d levels of Ti converge very slowly with the basis in GW, so where they form a band edge, the gap rests on the DFT code's correction for that basis, and may be off by a few tenths of an eV. Its accuracy isn't established for Ti, where the error may be larger.", "Spin–orbit coupling changes r²SCAN's gap by under 0.02 eV.", "As is usual, this G₀W₀ takes only the self-energy's diagonal, and linearises the quasiparticle equation. The weights Z are from the runs without the basis correction.", "The DFT code gives the quasiparticle levels and their correction for the basis, and our own scripts extrapolate them in k-points and interpolate them onto a denser mesh of k-points."]}, "run_times": {"this_property": ["G₀W₀@r²SCAN quasiparticle energies with their ground state, 2 runs (34 atoms, 1,093 bands, 100 eV screening cutoff): 17 s (5 k-points) and 57 s (15 k-points) on 16 vCPUs (AMD EPYC).", "r²SCAN single point with band energies (34 atoms, 24 k-points, bands at 6 k-points): 28 s on 4 vCPUs (Intel Xeon Platinum 8488C).", "G₀W₀@r²SCAN quasiparticle energies without the basis correction, with their ground state (34 atoms, 15 k-points, 1,093 bands, 100 eV screening cutoff): 10 min on 4 vCPUs (Intel Xeon).", "G₀W₀@r²SCAN quasiparticle energies with the basis correction, with their ground state (34 atoms, 15 k-points, 765 bands, 101 eV screening cutoff): 11 min on 4 vCPUs (Intel Xeon).", "r²SCAN+SOC single point with band energies (34 atoms, 24 k-points, with a search for the band edges over many further k-points): 32 s on 16 vCPUs (AMD EPYC).", "Together these used 1.9 vCPU-hours."]}}